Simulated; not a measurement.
{"formula": "IrAl", "space_group": "Pm-3m", "property": "relaxed structure and ground state", "method": {"name": "HSEsol", "program": "dft", "in_general": "The crystal is relaxed with density functional theory in a plane-wave PAW code, using HSEsol, a hybrid of PBEsol with a quarter of exact exchange at short range, with spin. DFT starts from a learned potential's guess (PET-MAD or PET-OMat) where that lies near the starting structure, and from the starting structure too where the guess goes far. A few collinear magnetic orders are tried wherever a moment survives, and the relaxation keeps the starting symmetry unless such an order lowers it. All this is at 0 K, for perfectly ordered crystals, without zero-point energy, spin–orbit coupling, a Hubbard U or long-range dispersion forces. Here r²SCAN relaxes each crystal first and searches its magnetic orders. HSEsol then relaxes it again on a coarser k-mesh, and its energy is corrected to the usual mesh by the change that r²SCAN shows between the two. In HSE06, where we tested it, that leaves an error of about 2 meV per atom in an insulator, and up to 20 in a metal. Where both functionals give a crystal no moments and a gap of over 0.15 eV, and r²SCAN shows that the coarser mesh displaces its structure, that is corrected in the same way.", "caveats": ["HSEsol keeps HSE06's screening length, which HSE06's authors chose partly by its agreement with 13 solids' measured band gaps."]}, "notes": ["HSEsol began from r²SCAN's result, and ran on a coarser k-mesh. Its energy is corrected to the usual mesh by the change that r²SCAN shows between the two, which in a metal leaves it uncertain by 5 to 20 meV per atom."], "values": {"volume_Å3_per_atom": 13.08, "density_g_per_cm3": 13.92, "formation_energy_eV_per_atom": -1.17, "band_gap_eV": 0.0, "magnetic_order": "none"}, "structure": {"cell": {"a": 2.968}, "sites": [["Ir", "1a", 0, 0, 0], ["Al", "1b", 0.5, 0.5, 0.5]], "relaxed_in": "HSEsol", "starting_structure": "a calculated one from the Open Quantum Materials Database", "before_relaxation": {"space_group": "Pm-3m", "cell": {"a": 2.998}, "sites": [["Ir", "1a", 0, 0, 0], ["Al", "1b", 0.5, 0.5, 0.5]]}}, "notes_on_the_results": {"notes": ["Relaxed IrAl: space group Pm-3m, 2 atoms in the primitive cell, 13.08 Å³ per atom, 13.92 g/cm³", "Neighbours: Ir has 8 Al at 2.57 Å and 6 Ir at 2.97 Å. Al has 8 Ir at 2.57 Å and 6 Al at 2.97 Å.", "Formation energy: −1.170 eV per atom, from fcc Ir (space group Fm-3m) and fcc Al (space group Fm-3m).", "Magnetism: no moments. No lower state with moments came from a search in r²SCAN, or from a start with high spins in HSEsol.", "r²SCAN had relaxed the crystal to 13.40 Å³ per atom.", "Band gap (HSEsol): none, so it is a metal."]}, "run_times": {"this_calculation": ["The learned potential PET-MAD, first guess at the structure, which DFT may not use (2 atoms): 12 s on 4 vCPUs (AMD EPYC).", "r²SCAN single point, 6 runs (2 atoms): from 4 s (1,458 k-points) to 12 s (2,048 k-points, spin-polarised, light settings) on 4 vCPUs, summing to 52 s.", "r²SCAN relaxation, 2 runs (2 atoms, 5 steps): 6 s (3,456 k-points) and 24 s (8,788 k-points) on 4 vCPUs (Intel Xeon).", "HSEsol single point, 3 runs (2 atoms, 1,458 k-points): from 61 s to 2.2 min (spin-polarised) on 16 vCPUs (Intel Xeon), summing to 4.6 min.", "HSEsol relaxation (2 atoms, 1,458 k-points, 5 steps): 2.9 min on 16 vCPUs (Intel Xeon).", "Together these used 2.1 vCPU-hours."]}}